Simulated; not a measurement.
{"case": "Sn in place of Ge at the interface of NiGe(001) on Ge(001)", "method": "The results below are calculated by density functional theory, and not measured. Each follows the name of its functional. The learned potential PET-MAD relaxed 296 starting structures. From its lowest, r²SCAN in our DFT code (PAW, 500 eV, Gaussian smearing of 0.1 eV) relaxed 21 to 0.02 eV/Å on a shifted 3×2 k-mesh, and gave the listed sites' values on 5×4. The slab has a dipole correction. Its two ends are held, at the distance that PET-MAD's relaxation or else the clean cell gave, unless r²SCAN's stress across it was over 0.3 GPa and so reset that. HSE06, also in our DFT code, ran on the whole cell at r²SCAN's structures. Its value is its difference from r²SCAN on 2×2, added to r²SCAN's. Taking that on 2×2 with another shift instead moves the energies and shifts that are given by up to 0.01 eV. For 5 of HSE06's sites our DFT code warned that a state with a gap or unpaired electrons might lie lower, which wasn't pursued. Band edges are the bulk crystal's in the same functional, placed in the cell by the potential at its atoms. A site has spin only where a moment is given. Nothing has spin–orbit coupling.", "check_against_measurements": "This method failed its check against measurements: r²SCAN missed 14 segregation and partition energies at silicides and germanides by 0.46 eV (root mean square), against 0.28 eV for guessing zero, though nearly all of those rest on one study each and about half weren't at equilibrium. Its shifts at the lowest site missed 22 measured changes in the effective barrier, mostly at unknown densities of dopant, by 0.26 eV, against 0.29 eV for guessing no change, and had the right sign for only 11 of the 15 that were 0.1 eV or more. No measurement tested the segregation energy from the semiconductor's interior, which site is lowest, the barriers themselves, or any value in HSE06 or at the lower density.", "numerical_checks": "In 24 cases at contacts, r²SCAN single points in VASP came within 0.08 eV of our DFT code's for one segregation energy each and any shift, and a finer k-mesh moved those by up to 0.04 eV. A longer search found no lower site for that energy but for a form of Se in Si that only a dense sheet can take. A slab thinner by a fifth moved four dopants' energies at one contact by up to 0.07 eV from the semiconductor's interior and 0.13 eV from the metal's.", "limits": "This is one ordered interface at 0 K, with one dopant atom in each cell. It has no steps, dislocations, vacancies, clusters or second phases, which can dominate a real sample, and nothing tests whether so much of the dopant would dissolve.", "interface": "Calculated figures here are r²SCAN's, unless another method is named. NiGe (MnP type, space group Pnma, with a = 5.31, b = 3.45 and c = 5.80 Å before straining) is laid with its (001) face on Ge(001), and its [2 1 0] direction along the semiconductor's [0 1 0]. The semiconductor has r²SCAN's own lattice, and the contact is strained to fit it, by +1.7% along that direction and +3.8% across it, with a shear strain of 0.8%. That leaves it under a mean tension of 3.8 GPa, which a relaxed film lacks. That stress lowers a dopant's energy inside the contact by about 0.12 eV for each 5 Å³ that it adds, and does the opposite for one that shrinks the crystal. This orientation was picked because it fits a small cell, and needn't be the one in which a real film grows. The Ge ends in a plane of 5 Ge (a whole one has 6), with 1 bond between those atoms. The next plane has 1 Ni, and the one over it 1 Ge. At the interface, 1 Ni lies off the contact's own sites, and is counted with it. The bonds from the semiconductor to the contact, up to 1.2 times the sum of the covalent radii, are 7 Ge–Ni of 2.35 to 2.53 Å and 5 Ge–Ge of 2.43 to 2.80 Å. The slab has 30 Å of the semiconductor under 17 Å of the contact. The contact's far face is held on the strained crystal's sites, and is bare. Hydrogen closes every bond of the semiconductor's far face. In r²SCAN the Fermi level lies in or close to the valence band, so carriers bend the bands, by 0.06 eV between a depth of 8 Å and where the barrier is read. A test of whether the clean slab would keep a magnetic moment gave no result. The learned potential PET-MAD searched over where each crystal ends and how the two lie, with single atoms of Ni and Ge added or removed, and r²SCAN relaxed 10 of its lowest structures. The lowest of those was taken. Short anneals with that potential then found no lower arrangement of the same atoms. The search may have missed a lower structure, and kept only abrupt ones, so any mixing or further reaction of the two crystals is left out. The structure wasn't compared with a measured one.", "definitions": "The segregation energy is that of the cell with Sn on the lowest site found at the interface, less that with it on the lowest found in one side's interior, both in place of Ge. It is negative where the dopant prefers the interface, which reaches from about 3.7 Å under the boundary to 3.6 Å over it. The boundary is the height at which Ge, below, meets NiGe. The energies in sites count from that lowest site at the interface. Every cell is neutral and has one dopant, so in an interior too the dopants form a sheet. Its carriers can pass to the other side, 1 to 2 nm away, so that reference isn't a bulk crystal's at a set Fermi level. The shift is the doped cell's barrier for electrons less the clean cell's, from the electrostatic potential at the deep atoms of each side, so that it includes any band bending in the first 1 to 2 nm. The barrier for holes changes by as much the other way. A barrier lies between the Fermi level and a band edge of bulk Ge, and is negative where the Fermi level is in that band. Sn was also tried in place of Ni or as an interstitial, with DFT only where the potential put that near the lowest. Sites that replace different atoms are compared at the chemical potentials that the crystals Ge and NiGe set.", "warnings": ["HSE06 had a coarse k-mesh here, on which other contacts' shifts were up to about 0.1 eV off.", "In r²SCAN the fit leaves NiGe under a mean tension of 3.8 GPa, which can move a misfitting dopant's energy there by tenths of an eV from a relaxed film's.", "There is no value at a lower density, so how far the results are from a lone dopant's is untested.", "Some of these results are doubtful; see the notes after them."], "dopant_density_in_1e14_per_cm2": 1.03, "segregation_energy_eV": {"from the interior of Ge": {"r2SCAN": -0.54, "HSE06": -0.56}, "from the interior of NiGe": {"r2SCAN": -0.56, "HSE06": -0.53}}, "electron_barrier_shift_eV": {"r2SCAN": 0.0, "HSE06": 0.0}, "lowest_site_at_the_interface": {"relaxed_in": "r2SCAN", "place": "the first atomic layer of Ge", "sort": "in place of Ge", "height_over_the_boundary_A": 0.0, "neighbours": "2 Ni at 2.58 to 3.05 Å and 3 Ge at 2.61 to 2.85 Å", "replaces_atom": 132}, "partition_energy_eV": {"inside NiGe less inside Ge": {"r2SCAN": 0.02, "HSE06": -0.04}}, "barriers_eV": {"r2SCAN": {"clean": {"for electrons": 0.38, "for holes": -0.03}, "doped": {"for electrons": 0.38, "for holes": -0.03}}, "HSE06": {"clean": {"for electrons": 0.73, "for holes": 0.01}, "doped": {"for electrons": 0.73, "for holes": 0.01}}}, "sites": [{"relaxed_in": "r2SCAN", "place": "the interior of Ge", "sort": "in place of Ge", "height_over_the_boundary_A": -15.8, "neighbours": "4 Ge at 2.59 to 2.60 Å", "replaces_atom": 58, "counts_as_the_interface": false, "energy_eV": {"r2SCAN": 0.54, "HSE06": 0.56}}, {"relaxed_in": "r2SCAN", "place": "the seventh atomic layer of Ge", "sort": "in place of Ge", "height_over_the_boundary_A": -8.6, "neighbours": "4 Ge at 2.59 to 2.60 Å", "replaces_atom": 90, "counts_as_the_interface": false, "energy_eV": {"r2SCAN": 0.5}}, {"relaxed_in": "r2SCAN", "place": "the third atomic layer of Ge", "sort": "in place of Ge", "height_over_the_boundary_A": -2.8, "neighbours": "4 Ge at 2.62 to 2.69 Å", "replaces_atom": 112, "counts_as_the_interface": true, "energy_eV": {"r2SCAN": 0.27, "HSE06": 0.29}, "electron_barrier_shift_eV": {"r2SCAN": -0.01, "HSE06": -0.02}}, {"relaxed_in": "r2SCAN", "place": "the second atomic layer of Ge", "sort": "in place of Ge", "height_over_the_boundary_A": -1.4, "neighbours": "1 Ni at 2.57 Å and 4 Ge at 2.67 to 2.92 Å", "replaces_atom": 143, "counts_as_the_interface": true, "energy_eV": {"r2SCAN": 0.15}, "electron_barrier_shift_eV": {"r2SCAN": -0.01}}, {"relaxed_in": "r2SCAN", "place": "the first atomic layer of Ge", "sort": "in place of Ge", "height_over_the_boundary_A": 0.0, "neighbours": "2 Ni at 2.58 to 3.05 Å and 3 Ge at 2.61 to 2.85 Å", "replaces_atom": 132, "counts_as_the_interface": true, "energy_eV": {"r2SCAN": 0.0, "HSE06": 0.0}, "electron_barrier_shift_eV": {"r2SCAN": 0.0, "HSE06": 0.0}}, {"relaxed_in": "r2SCAN", "place": "the first atomic layer of Ge", "sort": "in place of Ge", "height_over_the_boundary_A": 0.1, "neighbours": "2 Ni at 2.52 to 2.68 Å and 2 Ge at 2.63 to 2.72 Å", "replaces_atom": 114, "counts_as_the_interface": true, "energy_eV": {"r2SCAN": 0.04, "HSE06": 0.06}, "electron_barrier_shift_eV": {"r2SCAN": 0.0, "HSE06": 0.0}}, {"relaxed_in": "r2SCAN", "place": "the third atomic layer of NiGe", "sort": "in place of Ge", "height_over_the_boundary_A": 1.1, "neighbours": "4 Ni at 2.58 to 2.64 Å and 1 Ge at 2.81 Å", "replaces_atom": 147, "counts_as_the_interface": true, "energy_eV": {"r2SCAN": 0.06}, "electron_barrier_shift_eV": {"r2SCAN": 0.0}}, {"relaxed_in": "r2SCAN", "place": "the interior of NiGe", "sort": "in place of Ge", "height_over_the_boundary_A": 8.7, "neighbours": "6 Ni at 2.49 to 2.59 Å", "replaces_atom": 205, "counts_as_the_interface": false, "energy_eV": {"r2SCAN": 0.56, "HSE06": 0.53}}], "change_in_an_electrons_potential_energy": {"about": "In r²SCAN, with the dopant on that lowest site: the median over the other atoms in slices of 4 Å, against the deep atoms of Ge.", "height_over_the_boundary_A": [-29, -26, -21, -18, -14, -10, -6, -2, 2, 6, 10, 14, 17], "eV": [0.0, 0.0, 0.0, 0.0, 0.0, 0.0, 0.0, 0.0, -0.01, 0.0, 0.0, 0.0, 0.0]}, "structures": {"about": "Cartesian positions in Å, both relaxed in r²SCAN. The doped one has the lowest site at the interface, and began from PET-MAD's relaxed structure. Atoms count from 1.", "cell": [[4.013, 8.0261, 0.0], [-8.0261, 8.0261, 0.0], [0.0, 0.0, 61.3944]], "boundary_z": 37.74, "held_atoms": [1, 2, 8, 9, 15, 16, 22, 23, 29, 30, 36, 37, 43, 44, 45, 46, 47, 48, 49, 50, 51, 52, 53, 54, 198, 199, 200, 201, 214, 215, 216, 217, 230, 231, 232, 233, 246, 247, 248, 249, 262, 263, 264, 265], "clean": ["Ge -0.010 2.310 7.882", "Ge -2.016 13.998 9.213", "Ge -6.029 7.983 10.627", "Ge -0.009 12.046 12.042", "Ge -4.022 6.026 13.460", "Ge 1.998 10.033 14.879", "Ge -2.014 4.014 16.298", "Ge -0.009 6.323 7.883", "Ge -6.029 9.985 9.212", "Ge -6.029 11.995 10.627", "Ge -4.022 8.033 12.042", "Ge -4.022 10.040 13.460", "Ge -2.015 6.020 14.878", "Ge -2.014 8.026 16.297", "Ge -0.010 10.336 7.882", "Ge 1.997 5.971 9.213", "Ge 1.997 7.983 10.627", "Ge -4.022 12.046 12.042", "Ge -4.022 14.052 13.460", "Ge -2.015 10.033 14.879", "Ge -2.014 12.040 16.298", "Ge -4.023 6.323 7.883", "Ge 1.997 9.985 9.212", "Ge -2.016 3.969 10.627", "Ge 4.004 8.033 12.042", "Ge -0.009 2.014 13.460", "Ge -2.015 14.046 14.878", "Ge -6.028 8.026 16.297", "Ge -4.023 10.336 7.882", "Ge -2.016 5.972 9.213", "Ge -2.016 7.983 10.627", "Ge -0.009 4.020 12.042", "Ge -0.009 6.026 13.460", "Ge -6.028 10.033 14.879", "Ge 1.999 4.014 16.298", "Ge -4.023 14.349 7.883", "Ge -2.016 9.985 9.213", "Ge -2.016 11.995 10.627", "Ge -0.009 8.033 12.042", "Ge -0.009 10.040 13.460", "Ge 1.998 6.020 14.878", "Ge 1.999 8.026 16.297", "H -0.009 3.816 7.617", "H -0.009 1.657 6.500", "H -0.009 5.671 6.500", "H -0.009 7.829 7.618", "H -0.009 11.842 7.617", "H -0.010 9.683 6.500", "H -4.023 7.829 7.619", "H -4.023 5.671 6.500", "H -4.023 11.842 7.617", "H -4.022 9.683 6.500", "H -4.022 13.697 6.500", "H -4.022 15.855 7.619", "Ge 4.005 8.026 17.717", "Ge -0.008 2.006 19.136", "Ge -2.013 14.047 20.558", "Ge -6.026 8.028 21.979", "Ge -0.006 12.037 23.392", "Ge -4.023 6.017 24.809", "Ge 2.003 10.033 26.246", "Ge -2.017 4.018 27.666", "Ge 4.008 8.020 29.077", "Ge -0.008 4.014 17.718", "Ge -0.007 6.021 19.138", "Ge -6.027 10.032 20.555", "Ge 2.000 4.011 21.974", "Ge -4.019 8.030 23.399", "Ge -4.017 10.037 24.821", "Ge -2.018 6.011 26.226", "Ge -2.010 8.018 27.635", "Ge -0.011 4.024 29.090", "Ge -0.007 8.026 17.716", "Ge -0.007 10.032 19.135", "Ge 2.000 6.021 20.558", "Ge 2.001 8.027 21.979", "Ge -4.018 12.037 23.392", "Ge -4.019 14.041 24.811", "Ge -2.006 10.039 26.237", "Ge -2.008 12.048 27.661", "Ge -0.006 7.999 29.053", "Ge -0.008 12.040 17.718", "Ge -4.020 6.021 19.138", "Ge 1.999 10.032 20.556", "Ge -2.013 4.013 21.973", "Ge 4.007 8.028 23.401", "Ge -0.005 2.011 24.821", "Ge -2.014 14.047 26.232", "Ge -6.029 8.028 27.648", "Ge -0.009 12.045 29.094", "Ge -4.021 8.026 17.716", "Ge -4.020 10.032 19.136", "Ge -2.013 6.022 20.557", "Ge -2.012 8.028 21.979", "Ge -0.007 4.011 23.392", "Ge -0.006 6.014 24.814", "Ge -6.025 10.042 26.243", "Ge 2.004 4.020 27.674", "Ge -4.014 8.033 29.049", "Ge -4.021 12.040 17.718", "Ge -4.020 14.047 19.138", "Ge -2.013 10.031 20.554", "Ge -2.012 12.036 21.973", "Ge -0.005 8.026 23.400", "Ge -0.001 10.035 24.819", "Ge 2.002 6.010 26.231", "Ge 2.007 8.012 27.649", "Ge -4.007 12.050 29.091", "Ge -0.029 2.004 30.486", "Ge -5.980 6.053 31.944", "Ge -6.013 8.086 33.363", "Ge -0.015 12.008 34.835", "Ge -4.318 6.027 36.215", "Ge -1.775 1.861 37.879", "Ge -0.001 6.028 30.527", "Ge -6.032 10.030 31.873", "Ge -6.010 12.011 33.302", "Ge -4.066 8.114 34.875", "Ge -3.799 10.168 36.271", "Ge -2.203 6.168 37.468", "Ge -0.026 9.993 30.462", "Ge 2.022 6.033 31.941", "Ge 2.013 8.049 33.367", "Ge -3.920 12.004 34.624", "Ge -4.042 14.004 36.000", "Ge -1.210 8.295 38.191", "Ge -4.005 6.053 30.491", "Ge 1.957 10.012 31.889", "Ge -2.095 3.999 33.280", "Ge 0.011 0.078 34.796", "Ge 0.062 2.116 36.225", "Ge -2.339 13.780 37.760", "Ge -4.012 10.023 30.482", "Ge -2.023 6.055 31.944", "Ge -2.030 8.030 33.438", "Ge -0.078 3.945 34.606", "Ge -0.122 5.911 36.032", "Ge -5.926 10.801 37.437", "Ge -3.991 14.055 30.525", "Ge -2.008 9.978 31.908", "Ge -1.925 12.002 33.270", "Ge 0.029 8.058 34.825", "Ge 0.100 10.015 36.417", "Ge 1.967 5.280 37.155", "Ni 3.095 8.634 39.692", "Ni -2.247 2.904 40.124", "Ge -6.598 7.987 39.125", "Ge 0.147 2.423 40.828", "Ni -6.157 7.175 42.435", "Ni 0.615 1.540 43.161", "Ge 3.528 7.800 41.950", "Ge -1.731 2.178 43.676", "Ni -3.094 5.468 39.695", "Ni -4.514 8.011 40.343", "Ge -0.934 4.591 39.093", "Ge -2.271 7.292 40.908", "Ni -0.583 3.901 42.495", "Ni -1.793 6.332 43.163", "Ge -2.844 4.540 41.877", "Ge -4.094 7.042 43.650", "Ni -5.825 10.209 39.711", "Ni 1.047 4.676 40.367", "Ge -3.565 9.885 39.184", "Ge -4.652 12.094 40.720", "Ni -2.970 8.851 42.465", "Ni -4.157 11.220 43.079", "Ge -5.332 9.458 41.956", "Ge 1.522 3.786 43.652", "Ni -0.166 7.017 39.842", "Ni -1.299 9.533 40.287", "Ge 2.096 6.549 39.221", "Ge 0.980 8.781 40.874", "Ni 2.642 5.521 42.463", "Ni 1.432 7.948 43.144", "Ge 0.300 6.140 42.010", "Ge -0.908 8.626 43.668", "Ni -2.519 12.136 39.567", "Ni -3.809 14.332 40.331", "Ge -0.286 11.487 39.075", "Ge -5.300 5.755 40.758", "Ni 0.206 10.371 42.417", "Ni -0.932 12.802 43.074", "Ge -2.099 11.117 41.816", "Ge -3.275 13.448 43.619", "Ni -1.884 10.416 37.726", "Ni 3.061 8.699 45.282", "Ni -2.165 3.082 45.933", "Ge -6.627 8.052 44.729", "Ge 0.183 2.424 46.475", "Ni -6.181 7.171 48.081", "Ni 3.070 8.724 50.904", "Ni -2.142 3.105 51.550", "Ni 0.638 1.543 48.737", "Ge -6.627 8.059 50.345", "Ge 3.517 7.818 47.536", "Ge -1.704 2.207 49.292", "Ge 0.184 2.464 52.121", "Ni -6.194 7.193 53.686", "Ni 0.628 1.575 54.348", "Ge 3.508 7.854 53.140", "Ge -1.709 2.236 54.894", "Ni -3.357 5.512 45.270", "Ni -4.542 7.932 45.917", "Ge -1.025 4.827 44.752", "Ge -2.215 7.261 46.469", "Ni -0.576 3.951 48.074", "Ni -3.350 5.516 50.901", "Ni -4.549 7.921 51.549", "Ni -1.767 6.363 48.730", "Ge -1.012 4.848 50.339", "Ge -2.912 4.620 47.529", "Ge -4.103 7.032 49.290", "Ge -2.223 7.279 52.121", "Ni -0.576 3.983 53.686", "Ni -1.780 6.391 54.348", "Ge -2.913 4.644 53.140", "Ge -4.117 7.052 54.894", "Ni -5.758 10.323 45.279", "Ni 1.064 4.686 45.925", "Ge -3.416 9.699 44.712", "Ge -4.613 12.070 46.474", "Ni -2.968 8.778 48.080", "Ni -5.760 10.331 50.900", "Ni 1.063 4.710 51.545", "Ni -4.176 11.183 48.739", "Ge -3.416 9.666 50.344", "Ge -5.306 9.434 47.540", "Ge 1.505 3.814 49.286", "Ge -4.633 12.093 52.121", "Ni -2.984 8.799 53.686", "Ni -4.188 11.206 54.348", "Ge -5.321 9.460 53.140", "Ge 1.501 3.841 54.894", "Ni -0.138 7.110 45.266", "Ni -1.343 9.529 45.934", "Ge 2.203 6.430 44.733", "Ge 0.986 8.853 46.480", "Ni 2.644 5.560 48.079", "Ni -0.140 7.118 50.902", "Ni -1.339 9.524 51.554", "Ni 1.440 7.960 48.741", "Ge 2.201 6.451 50.345", "Ge 0.308 6.215 47.530", "Ge -0.897 8.635 49.294", "Ge 0.986 8.884 52.121", "Ni 2.635 5.588 53.686", "Ni 1.431 7.996 54.348", "Ge 0.297 6.249 53.140", "Ge -0.906 8.657 54.894", "Ni -2.541 11.950 45.259", "Ni -3.741 14.330 45.918", "Ge -0.218 11.276 44.697", "Ge -5.419 5.657 46.475", "Ni 0.235 10.379 48.083", "Ni -2.546 11.936 50.901", "Ni -3.749 14.340 51.548", "Ni -0.966 12.791 48.741", "Ge -0.207 11.271 50.343", "Ge -2.100 11.050 47.533", "Ge -3.305 13.451 49.292", "Ge -5.433 5.674 52.121", "Ni 0.227 10.404 53.686", "Ni -0.977 12.812 54.348", "Ge -2.110 11.065 53.140", "Ge -3.314 13.473 54.894"], "doped": ["Ge -0.010 2.310 7.812", "Ge -2.016 13.998 9.142", "Ge -6.028 7.983 10.556", "Ge -0.009 12.048 11.970", "Ge -4.022 6.028 13.387", "Ge 1.998 10.036 14.806", "Ge -2.015 4.017 16.225", "Ge -0.009 6.323 7.812", "Ge -6.029 9.985 9.142", "Ge -6.028 11.996 10.556", "Ge -4.022 8.035 11.971", "Ge -4.022 10.042 13.388", "Ge -2.015 6.023 14.805", "Ge -2.015 8.029 16.224", "Ge -0.010 10.336 7.812", "Ge 1.997 5.972 9.142", "Ge 1.998 7.983 10.556", "Ge -4.022 12.048 11.970", "Ge -4.022 14.054 13.387", "Ge -2.015 10.036 14.806", "Ge -2.015 12.043 16.225", "Ge -4.023 6.323 7.812", "Ge 1.997 9.985 9.142", "Ge -2.016 3.970 10.556", "Ge 4.004 8.035 11.971", "Ge -0.009 2.016 13.388", "Ge -2.015 14.049 14.805", "Ge -6.028 8.029 16.224", "Ge -4.023 10.336 7.812", "Ge -2.016 5.972 9.142", "Ge -2.016 7.983 10.556", "Ge -0.009 4.022 11.970", "Ge -0.009 6.028 13.387", "Ge -6.028 10.036 14.806", "Ge 1.998 4.017 16.225", "Ge -4.023 14.349 7.813", "Ge -2.016 9.985 9.142", "Ge -2.015 11.996 10.556", "Ge -0.009 8.035 11.971", "Ge -0.009 10.042 13.388", "Ge 1.998 6.023 14.805", "Ge 1.998 8.029 16.224", "H -0.009 3.816 7.547", "H -0.009 1.657 6.430", "H -0.009 5.671 6.430", "H -0.009 7.829 7.548", "H -0.009 11.842 7.547", "H -0.010 9.683 6.429", "H -4.023 7.829 7.548", "H -4.023 5.671 6.430", "H -4.023 11.842 7.547", "H -4.022 9.683 6.430", "H -4.022 13.697 6.430", "H -4.022 15.855 7.549", "Ge 4.005 8.030 17.642", "Ge -0.009 2.011 19.061", "Ge -2.014 14.052 20.483", "Ge -6.028 8.034 21.903", "Ge -0.008 12.043 23.316", "Ge -4.025 6.024 24.732", "Ge 2.001 10.041 26.170", "Ge -2.018 4.028 27.588", "Ge 4.005 8.021 28.994", "Ge -0.008 4.019 17.644", "Ge -0.008 6.026 19.063", "Ge -6.028 10.037 20.479", "Ge 1.999 4.017 21.899", "Ge -4.021 8.037 23.323", "Ge -4.020 10.044 24.745", "Ge -2.019 6.020 26.147", "Ge -2.013 8.026 27.558", "Ge -0.013 4.034 29.013", "Ge -0.008 8.030 17.642", "Ge -0.008 10.037 19.060", "Ge 1.999 6.026 20.483", "Ge 1.999 8.034 21.903", "Ge -4.020 12.043 23.316", "Ge -4.021 14.049 24.734", "Ge -2.009 10.048 26.162", "Ge -2.012 12.058 27.584", "Ge -0.009 8.009 28.974", "Ge -0.008 12.045 17.644", "Ge -4.021 6.026 19.063", "Ge 1.998 10.037 20.479", "Ge -2.015 4.018 21.897", "Ge 4.005 8.036 23.324", "Ge -0.007 2.018 24.745", "Ge -2.016 14.054 26.153", "Ge -6.030 8.034 27.571", "Ge -0.011 12.060 29.013", "Ge -4.022 8.030 17.642", "Ge -4.021 10.036 19.061", "Ge -2.014 6.027 20.482", "Ge -2.014 8.034 21.903", "Ge -0.009 4.017 23.316", "Ge -0.009 6.021 24.735", "Ge -6.027 10.049 26.168", "Ge 2.002 4.029 27.597", "Ge -4.016 8.041 28.975", "Ge -4.021 12.044 17.644", "Ge -4.021 14.051 19.063", "Ge -2.014 10.036 20.479", "Ge -2.014 12.042 21.897", "Ge -0.007 8.034 23.324", "Ge -0.003 10.043 24.743", "Ge 1.999 6.017 26.151", "Ge 2.002 8.017 27.569", "Ge -4.011 12.060 29.017", "Ge -0.034 2.005 30.395", "Ge -5.983 6.063 31.873", "Ge -6.012 8.098 33.291", "Ge 0.004 12.006 34.741", "Ge -4.209 6.047 36.080", "Ge -1.781 1.860 37.840", "Ge -0.004 6.038 30.451", "Ge -6.044 10.032 31.787", "Ge -6.032 12.008 33.215", "Ge -4.049 8.152 34.787", "Ge -3.802 10.192 36.221", "Ge -2.182 6.182 37.438", "Ge -0.029 10.009 30.375", "Ge 2.015 6.044 31.872", "Ge 1.998 8.072 33.288", "Ge -3.944 11.992 34.527", "Ge -4.154 14.015 35.842", "Ge -1.210 8.323 38.161", "Ge -4.005 6.063 30.420", "Ge 1.956 10.022 31.796", "Ge -2.081 3.997 33.195", "Ge -0.002 0.115 34.710", "Ge 0.059 2.128 36.180", "Sn -2.337 13.661 37.688", "Ge -4.015 10.033 30.406", "Ge -2.022 6.066 31.873", "Ge -2.020 8.054 33.354", "Ge -0.082 3.955 34.552", "Ge -0.135 5.928 35.979", "Ge -5.926 10.810 37.406", "Ge -3.996 14.065 30.454", "Ge -2.004 9.997 31.824", "Ge -1.929 12.013 33.199", "Ge 0.024 8.078 34.768", "Ge 0.090 10.037 36.370", "Ge 1.938 5.292 37.104", "Ni 3.065 8.640 39.670", "Ni -2.241 2.916 40.100", "Ge -6.637 8.070 39.146", "Ge 0.147 2.426 40.807", "Ni -6.159 7.172 42.418", "Ni 0.615 1.538 43.142", "Ge 3.534 7.795 41.919", "Ge -1.720 2.181 43.667", "Ni -3.091 5.481 39.675", "Ni -4.534 7.997 40.324", "Ge -0.930 4.611 39.080", "Ge -2.272 7.307 40.886", "Ni -0.577 3.907 42.481", "Ni -1.793 6.335 43.149", "Ge -2.840 4.545 41.858", "Ge -4.096 7.037 43.644", "Ni -5.809 10.242 39.694", "Ni 1.049 4.686 40.357", "Ge -3.554 9.841 39.170", "Ge -4.663 12.100 40.728", "Ni -2.972 8.842 42.464", "Ni -4.166 11.215 43.087", "Ge -5.331 9.457 41.937", "Ge 1.520 3.787 43.646", "Ni -0.167 7.034 39.818", "Ni -1.291 9.558 40.270", "Ge 2.099 6.539 39.187", "Ge 0.976 8.792 40.862", "Ni 2.644 5.528 42.457", "Ni 1.439 7.949 43.128", "Ge 0.298 6.152 41.990", "Ge -0.903 8.624 43.661", "Ni -2.522 12.020 39.672", "Ni -3.786 14.326 40.285", "Ge -0.277 11.496 39.059", "Ge -5.299 5.733 40.758", "Ni 0.218 10.373 42.419", "Ni -0.922 12.800 43.077", "Ge -2.091 11.089 41.865", "Ge -3.272 13.447 43.615", "Ni -1.893 10.460 37.696", "Ni 3.065 8.701 45.274", "Ni -2.157 3.083 45.928", "Ge -6.627 8.051 44.713", "Ge 0.186 2.425 46.472", "Ni -6.179 7.170 48.078", "Ni 3.071 8.723 50.902", "Ni -2.142 3.105 51.548", "Ni 0.640 1.543 48.735", "Ge -6.626 8.058 50.343", "Ge 3.520 7.818 47.530", "Ge -1.702 2.207 49.290", "Ge 0.184 2.464 52.121", "Ni -6.194 7.193 53.686", "Ni 0.628 1.575 54.348", "Ge 3.508 7.854 53.140", "Ge -1.709 2.236 54.894", "Ni -3.353 5.513 45.267", "Ni -4.545 7.927 45.910", "Ge -1.024 4.830 44.739", "Ge -2.213 7.260 46.465", "Ni -0.572 3.951 48.072", "Ni -3.348 5.516 50.901", "Ni -4.548 7.922 51.547", "Ni -1.765 6.363 48.728", "Ge -1.011 4.848 50.338", "Ge -2.908 4.619 47.525", "Ge -4.101 7.031 49.289", "Ge -2.222 7.279 52.121", "Ni -0.576 3.983 53.686", "Ni -1.780 6.391 54.348", "Ge -2.913 4.644 53.140", "Ge -4.117 7.052 54.894", "Ni -5.759 10.321 45.273", "Ni 1.066 4.688 45.918", "Ge -3.417 9.695 44.713", "Ge -4.614 12.070 46.468", "Ni -2.968 8.777 48.074", "Ni -5.759 10.330 50.899", "Ni 1.064 4.710 51.544", "Ni -4.175 11.181 48.734", "Ge -3.416 9.666 50.341", "Ge -5.306 9.433 47.533", "Ge 1.508 3.814 49.285", "Ge -4.632 12.093 52.120", "Ni -2.984 8.799 53.686", "Ni -4.188 11.206 54.348", "Ge -5.321 9.460 53.140", "Ge 1.501 3.841 54.894", "Ni -0.134 7.109 45.260", "Ni -1.340 9.529 45.927", "Ge 2.205 6.434 44.725", "Ge 0.990 8.853 46.475", "Ni 2.646 5.560 48.075", "Ni -0.139 7.119 50.899", "Ni -1.339 9.525 51.551", "Ni 1.442 7.961 48.737", "Ge 2.202 6.450 50.343", "Ge 0.310 6.215 47.525", "Ge -0.895 8.635 49.291", "Ge 0.986 8.884 52.121", "Ni 2.635 5.588 53.686", "Ni 1.431 7.996 54.348", "Ge 0.297 6.249 53.140", "Ge -0.906 8.657 54.894", "Ni -2.539 11.949 45.257", "Ni -3.738 14.330 45.911", "Ge -0.209 11.275 44.698", "Ge -5.418 5.657 46.471", "Ni 0.238 10.379 48.078", "Ni -2.545 11.936 50.899", "Ni -3.748 14.340 51.546", "Ni -0.964 12.790 48.737", "Ge -0.205 11.270 50.341", "Ge -2.098 11.048 47.531", "Ge -3.304 13.450 49.289", "Ge -5.433 5.674 52.121", "Ni 0.227 10.404 53.686", "Ni -0.977 12.812 54.348", "Ge -2.110 11.065 53.140", "Ge -3.314 13.473 54.894"]}, "notes_on_the_results": {"warnings": ["In r²SCAN the Fermi level of the clean and doped cells lies at or past a band edge of Ge. Carriers then limit the shift, which depends on the method's gap and the slab's thickness.", "In HSE06 the Fermi level of the clean and doped cells lies at or past a band edge of Ge. Carriers then limit the shift, which depends on the method's gap and the slab's thickness."]}, "run_times": ["r²SCAN relaxation in our DFT code, 22 runs (265 to 266 atoms): 501 to 1,534 s each on 32 vCPUs (AMD EPYC).", "search of the dopant's sites with the learned potential PET-MAD (265 atoms): 1,539 s on 16 vCPUs (AMD EPYC).", "r²SCAN single point in our DFT code, 14 runs (2 to 265 atoms): 5 to 608 s each on 16 vCPUs (AMD EPYC).", "r²SCAN single point in our DFT code, 9 runs (265 atoms): 443 to 602 s each on 32 vCPUs (AMD EPYC).", "run in our DFT code that needed a larger machine, 3 runs (265 atoms): 931 to 1,002 s each on 32 vCPUs (AMD EPYC).", "r²SCAN single point in our DFT code, 3 runs (265 atoms): 646 to 1,198 s each on 60 vCPUs (AMD EPYC, Intel Xeon).", "HSE06 single point in our DFT code, 12 runs (265 atoms): 548 to 1,645 s each on 60 vCPUs (AMD EPYC, Intel Xeon).", "r²SCAN band edges of a bulk crystal in our DFT code, 2 runs (2 atoms): 6 to 7 s each on 16 vCPUs (AMD EPYC).", "HSE06 band edges of a bulk crystal in our DFT code (2 atoms): 9 s on 16 vCPUs (AMD EPYC)."]}